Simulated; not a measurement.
{"formula": "MgIr3Si7", "space_group": "R-3c", "property": "vacancy", "of": {"defect": "Si vacancy", "site": ["Si", "36f", 0.0121, 0.2009, 0.1373], "charge": 0}, "method": {"name": "r²SCAN supercell, relaxed in a fixed cell", "program": "dft", "known_error": "In 25 pure metals the vacancy's energy was 0.3 eV from the measured one on average and up to 1.1 eV off; no alloy or metallic compound was checked, and of magnetic compounds only two oxides, whose O vacancies were 0.3 and 0.9 eV too high."}, "notes": ["It is in a supercell of 88 atoms that repeats every 10.9 Å.", "An element's sites are numbered in the order in which the structure lists them.", "The values leave out spin–orbit coupling."], "caution": "Some of these results are doubtful; see the notes after them.", "structure": {"cell": {"a": 7.533, "c": 19.867}, "sites": [["Mg", "6b", 0, 0, 0], ["Ir", "18e", 0.3242, 0, 0.25], ["Si", "6a", 0, 0, 0.25], ["Si", "36f", 0.0121, 0.2009, 0.1373]], "relaxed_in": "r²SCAN", "starting_structure": "a measured one from the Crystallography Open Database"}, "values": {"formation_energy_with_its_atom_put_in_its_element_eV": 1.96, "the_same_with_no_atom_moved_eV": 2.42, "element_as": "Si (space group Fd-3m)", "change_of_net_moment_muB": 0.0}, "ground_state": {"method": "r²SCAN", "program": "dft", "energy_above_hull_meV_per_atom": 1, "magnetic_order": "none"}, "notes_on_the_results": {"notes": ["Of the sites that DFT relaxed, the cheapest is Si2.", "Relaxing moves the nearest atoms: 3 Ir by 0.10 Å outwards on average; 5 Si by 0.06 to 0.20 Å inwards.", "A learned potential (PET-OMat) gave DFT its first guesses. It also pushed the atoms around this vacancy to look for other minima, and the lowest that it reached in that way led DFT to a higher form. Also relaxed: Si2 from a pushed guess, 0.25 eV higher (its largest move is Si's 1.43 Å and its shortest new contact is Ir–Si at 2.49 Å); Si1, 1.14 eV higher (its largest move is Ir's 0.12 Å). That comparison is only on the relaxation's coarser k-points.", "The crystal lies above a mixture that has elemental Si, so Si's chemical potential in it may be above the element's, which would raise the energy by as much."]}, "run_times": {"this_property": ["The learned potential PET-OMat, relaxations of a supercell with a vacancy (87 atoms, 2 defect positions): 1.7 min on 16 vCPUs (AMD EPYC).", "r²SCAN relaxation in a fixed cell, 4 runs (3×3×3 k-mesh): from 77 s (87 atoms, 7 steps) to 4.0 min (87 atoms, 12 steps) on 16 vCPUs (AMD EPYC), summing to 9.3 min.", "r²SCAN single point, 10 runs: from 14 s (22 atoms, 448 k-points) to 3.9 min (87 atoms, 112 k-points) on 16 vCPUs (AMD EPYC), summing to 20 min.", "r²SCAN single point (22 atoms, 108 k-points): 9 s on 4 vCPUs (AMD EPYC).", "Together these used 8.3 vCPU-hours.", "Its runs, timed or not, include those on the perfect crystal, but not any shared ones behind its element's energy."]}}